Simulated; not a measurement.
{"step": "Ir(hfac)(CO)2* → Ir(CO)2* + hfac*", "covered_by": "CO*, 14 in the cell, or 7.7 a nm²", "abbreviations": {"hfac": "hexafluoroacetylacetonate, C5HO2F6"}, "face": "Ir(211)", "about": "Part of a network of reactions for the thermal atomic layer deposition of Ir on itself. The slab was cut from the crystal at rev-vdW-DF2's lattice (a = 3.859 Å), and is 8.5 Å thick, with its lowest 50% of atoms held. It has (111) terraces three atoms wide, between (100) steps. In rev-vdW-DF2's tests of this slab with Cl, CO and an adatom, a finer k-mesh than the energies' moved an energy of adsorption by up to 0.008 eV (0.4%), a wider cell (where the site was the same) by 0.009 eV (0.5%), and more held layers by 0.02 eV (1.2%), where the percentages are of those energies' mean size.", "method": "Plane-wave PAW DFT in our DFT code. rev-vdW-DF2 made the structures and vibrations, from starts that learned potentials proposed, and r²SCAN+rVV10, optB88-vdW and RPBE are single points on those structures. optB88-vdW is close kin to rev-vdW-DF2, so their agreement shows little. RPBE has no dispersion, so it binds large fragments too weakly, to the slab and to each other. A star marks what is adsorbed. Energies are electronic, with no zero-point energy unless they say so. PET-MAD ran with D3 dispersion. The slab is Ir120, with its lowest 60 atoms held, in a cell of 1.82 nm² by 27.5 Å, with a dipole correction. Its k-mesh is 2×2 shifted for structures and 2×2 shifted for energies, which are extrapolated from a Gaussian smearing of 0.2 eV. Each energy had a search for lower electronic states. rev-vdW-DF2's also tested for a magnet, and the other methods have spin only where it found one. In a bond or a structure the slab's atoms are marked (s) and the layer's (l), and z is from the slab's highest atom under the layer alone. Atoms count as bonded within 1.22 times the sum of their covalent radii plus 0.1 Å, and hollows of different stacking aren't told apart. Wavenumbers are with the slab held still, so by the reduced mass the stretch of a bond to one of its atoms is too low, by up to about half where that atom is much the lighter. The layer is held still too, so the stretch of a heavy atom's bond to one of its light atoms can be several times too low. The layer's copies are spectators, and whatever the equation names is added to them. Every structure has that same count, which stay whole on the slab but are arranged anew, and its energy is taken against the layer alone, as its own search arranged it, which needn't be the lowest way. What is added can squeeze the spectators into the rest of a small cell, which can cost more than on a wide face at this coverage. Only a metal atom that is added, bare or in a complex, may bond to spectators, and not if one of its ligands is their like. Any other bond to one counts as another species, and so as another step. Whether such a layer would form, or last at a process's temperature, isn't tested here. Each reactant and product is at its lowest found, in a cell of its own with the whole layer. But Ir(hfac)(CO)2* was sought by landing the free molecule, so a lower form may lie behind a barrier. A path may pass through such a form, and the values still count from the given one.", "the_layer_alone_in_rev-vdW-DF2": {"copies_by_their_bonds": {"C to 1 Ir": 14}}, "search": "The learned potential PET-MAD began 32 scans, tried tops in 64 further arrangements of the spectators, and refined the lowest. DFT tried 2 of its lowest paths, and a lower one may exist. Moves between sites, of the spectators too, are taken to be faster than the step.", "known_errors": ["Against 15 barriers of small molecules on Ru, Rh, Ir and NiAl, derived from measurements (three are those of functionals that match molecular beams, one of them RPBE), the mean absolute error was 0.41 eV (46% of the mean size) in rev-vdW-DF2, 0.50 (55%) in r²SCAN+rVV10, 0.35 (39%) in optB88-vdW and 0.16 (18%) in RPBE. On average rev-vdW-DF2 put the 7 from the gas 0.56 eV (77%) too low, the 5 splittings on the surface 0.29 eV (31%) too low and the 3 recombinations 0.28 eV (22%) too high. In rev-vdW-DF2, 29 differences between them of over 0.2 eV (0.87 on average) were 58% off, and 86% had the right sign. So rev-vdW-DF2 missed our pass mark (0.2 eV and 25%, with differences under 50% off and 85% right in sign). RPBE met it. Trends between faces are barely tested. No measured case had a halogen, a precursor or a large ligand, or was on Mo or a silicide.", "In all 26 whole reactions that were checked against tabulated enthalpies (of metal halides, carbonyls and RuO₄), all four methods put the way from the gaseous precursor to the film too far uphill, by a mean 1.6 to 1.9 eV a molecule (47% to 57% of the mean size). Their spread doesn't show this error, and how it's shared among the steps is unknown.", "That check is of clean faces. Among spectators only two values were checked, water's binding among O on Ru and CO's barrier to burning among O on Rh (with 0.44 of a layer, against the measured 0.5), and the mean absolute error was 0.18 eV (20% of the mean size) in rev-vdW-DF2, 0.33 (37%) in r²SCAN+rVV10, 0.18 (21%) in optB88-vdW and 0.27 (30%) in RPBE. These are too few for a pass.", "A lower arrangement may exist. A fragment that is no step's reactant has seldom had such a start.", "Of 161 random states and tops on covered faces, a search twice as long from another seed found one lower by over 0.1 eV for 29 (18%), by 1.12 eV at most, and only a higher one for 25. It found one for 1 of the 2 that had none.", "In 14 random cases with no spin in the narrower cells, VASP's r²SCAN+rVV10 gave the saddles' heights over their two ends within 0.008 eV of this program's on average (1.0% of their mean size), and 0.04 eV at worst."], "outcome": "On the lowest proposed path DFT couldn't converge this step's saddle, so the barrier is only an estimate, which may be too high or too low. The top is no stationary point: DFT relaxed it with its reacting coordinates held where PET-MAD's path was highest, and with springs on any other bond within the adsorbate that was about to part. ", "top_above_the_reactants_eV": {"clean": {"rev-vdW-DF2": 0.31, "r²SCAN+rVV10": 0.34, "optB88-vdW": 0.26, "RPBE": 0.08}}, "top_above_the_free_molecule_eV": {"clean": {"rev-vdW-DF2": -3.9, "r²SCAN+rVV10": -4.67, "optB88-vdW": -3.86, "RPBE": -1.57}}, "entrance": "PET-MAD pressed the molecule through the layer onto the slab and lifted it off in several ways, and DFT relaxed only the highest point of the lowest one or two, with the height of its centre held and springs that keep its bonds from stretching far, which can raise it. A point whose layer then moved by over 0.8 Å is passed over, so the easiest way in may be lower. It lay 5.0 Å from the slab, and at -0.17 eV against the free molecule in rev-vdW-DF2. So no clear barrier over the gas was seen, but the potential may hide one further in. The layer moved by up to 0.4 Å in that relaxation, so a point further in may lie higher.", "in_rev-vdW-DF2": {"apart": {"Ir(hfac)(CO)2*": "Ir to 4 Ir; C to 1 Ir (×4); O to 1 Ir"}, "at_the_top": {"bonds_to_the_slab_Å": {"Ir1–Ir(s)": [2.63, 2.65, 2.65, 2.72, 2.75], "C2–Ir(s)": [2.02], "O6–Ir(s)": [2.0], "C7–Ir(s)": [2.2], "C8–Ir(s)": [2.17]}, "own_bonds_Å": {"Ir1–C2": 2.08, "C2–O3": 1.17, "Ir1–C4": 1.88, "C4–O5": 1.15, "O6–C7": 1.34, "C7–C8": 1.47, "C8–C10": 1.47, "C10–O11": 1.23, "C10–C12": 1.56, "C12–F13": 1.35, "C12–F14": 1.35, "C12–F15": 1.35, "C7–C16": 1.54, "C16–F17": 1.35, "C16–F18": 1.35, "C16–F19": 1.35}, "bader_charge_e": -0.72, "bader_charges_e": {"Ir1": 0.3, "C2": 0.83, "O3": -1.03, "C4": 0.98, "O5": -1.06, "O6": -0.97, "C7": 0.58, "C8": -0.12, "C10": 0.97, "O11": -1.1, "C12": 1.76, "F13": -0.61, "F14": -0.63, "F15": -0.62, "C16": 1.78, "F17": -0.63, "F18": -0.61, "F19": -0.63}, "work_function_eV": {"the_layer_alone": 6.36, "with_it": 6.46}, "wavenumbers_cm-1": "23 35 46 53 64 76 81 86 102 109 120 127 129 137 154 179 204 212 224 247 281 297 308 336 378 398 418 428 441 463 476 494 495 520 546 577 620 668 687 729 786 822 957 1004 1065 1082 1097 1118 1137 1178 1207 1237 1369 1607 1832 1997 3135", "to_the_nearest_spectators_Å": ["H9–C(l) 2.31", "F17–O(l) 2.68", "F17–O(l) 2.69"]}}, "notes": ["In RPBE the reactant lies above the free molecule at this structure, so barriers and rates from that state mean little there."], "doubts": ["Some of these results are doubtful; see the notes after them."], "notes_on_the_results": {"doubts": ["On PET-MAD 6 of 56 starts of Ir(hfac)(CO)2* broke up, so it may split where it reaches the slab, as most of those starts put it in a ready hole in the layer. Its state is only the lowest that stayed whole.", "In rev-vdW-DF2 1 of 4 starts of Ir(hfac)(CO)2* on the clean face didn't stay as they were. The lowest of those became Ir(hfac)(CO)* + CO*, 0.40 eV below the given state, which may be short-lived."]}, "run_times": ["a search for a fragment's layers with the learned potential PET-MAD (196 atoms): 5,091 s on 16 vCPUs (AMD EPYC).", "anneals by molecular dynamics, and relaxations with a learned potential, and not DFT (148 atoms): 40 s on one shared H100.", "relaxations with a learned potential, and not DFT (148 atoms): 1 s on one shared H100.", "rev-vdW-DF2 relaxation of a slab in our DFT code, 4 runs (148 atoms): 504 to 1,521 s each on 16 vCPUs (AMD EPYC, Intel Xeon).", "rev-vdW-DF2 single point on a slab in our DFT code, with a search for lower electronic states, 4 runs (148 to 167 atoms): 121 to 770 s each on 16 vCPUs (AMD EPYC).", "a search for a fragment's poses with the learned potential PET-MAD (139 atoms): 3,022 s on 16 vCPUs (AMD EPYC).", "a search for a step's saddles with the learned potential PET-MAD, 2 runs (139 to 167 atoms): 3,294 to 3,867 s each on 16 vCPUs (Intel Xeon).", "a search for a fragment's poses among spectators with the learned potential PET-MAD (167 atoms): 2,048 s on 16 vCPUs (Intel Xeon).", "rev-vdW-DF2 search for a saddle and its ends in our DFT code, with the learned potential PET-MAD choosing the steps (167 atoms): 2,621 s on 16 vCPUs (AMD EPYC).", "r²SCAN+rVV10 single point on a slab in our DFT code, with a search for lower electronic states, 2 runs (148 to 167 atoms): 468 to 805 s each on 16 vCPUs (Intel Xeon).", "optB88-vdW single point on a slab in our DFT code, with a search for lower electronic states, 2 runs (148 to 167 atoms): 105 to 242 s each on 16 vCPUs (AMD EPYC, Intel Xeon).", "RPBE single point on a slab in our DFT code, with a search for lower electronic states, 2 runs (148 to 167 atoms): 102 to 119 s each on 16 vCPUs (AMD EPYC, Intel Xeon).", "rev-vdW-DF2 force constants of an adsorbate by finite differences in our DFT code, 4 runs (167 atoms): 1,430 to 3,968 s each on 16 vCPUs (AMD EPYC, Intel Xeon)."]}